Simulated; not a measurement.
{"formula": "TiTa6W2", "space_group": "C2/m", "property": "orbital make-up of the electronic states", "method": {"name": "r²SCAN, with Löwdin's projections of the states", "program": "our DFT code", "known_error": "In our tests on 61 crystals, our DFT code and VASP agreed within 0.05 eV on a centre and 1 point on a share nine times in ten, but another choice of orbitals often changes a share by 10 to 60% of itself, and typically moves a centre by 0.1 eV, or by 0.3 for an early metal's d and 0.7 for a metal's p."}, "notes": ["Our DFT code projects the states on free atoms' orbitals, made orthogonal by Löwdin's method, and our own script averages over energy, so counts and shares are approximate.", "A shell's centre is the mean energy of the middle 80% of its filled states, over all its element's atoms, and its marks are the means around their 10% and 90% points. Its count includes its share of the bonds, so a formally empty shell has one too.", "Energies are from the Fermi level, and states are counted down to −17 eV. A shell may have gaps between its marks, so its centre is a mean and needn't be a level. Weight in a distant band can pull a mark far out, and the centre too.", "Densities of states are of both spins, and are converged to about 5%, except beside narrow peaks and in dips. Those at the Fermi level are averaged over about 0.1 eV, so beside a steep edge they take in its tail.", "The rest of the states lies in shells that aren't named, such as most elements' outer s, or in no orbital, as between the atoms. Most metals' empty p shells aren't projected on, so their neighbours' counts and shares take in part of that weight.", "These states are calculated without spin–orbit coupling, which would split Ta 5d and W 5d."], "values": {"filled_shells": {"Ti 3d": {"electrons_per_atom": 2.8, "centre_eV": -1.3, "lower_mark_eV": -3.4, "upper_mark_eV": -0.2}, "Ta 5d": {"electrons_per_atom": 4.0, "centre_eV": -1.9, "lower_mark_eV": -4.0, "upper_mark_eV": -0.4}, "W 5d": {"electrons_per_atom": 5.1, "centre_eV": -1.92, "lower_mark_eV": -3.8, "upper_mark_eV": -0.5}}, "states_at_the_fermi_level_per_eV_per_atom": 0.98, "mean_states_per_eV_per_atom_in_ranges_from_the_fermi_level": {"−1.5 to 0 eV": 1.36, "−0.3 to 0 eV": 1.13, "0 to 0.3 eV": 0.91, "0 to 1.5 eV": 0.56}, "shares_at_the_fermi_level_percent": {"Ta 5d": 58, "W 5d": 14, "Ti 3d": 12, "the rest": 16}, "states_at_the_fermi_level_per_eV_per_atom_of_its_element": {"Ti 3d": 1.04, "Ta 5d": 0.85, "W 5d": 0.62}}, "structure": {"cell": {"a": 10.305, "b": 3.253, "c": 9.86, "beta": 108.57}, "sites": [["Ti", "2a", 0, 0, 0], ["Ta", "4i", 0.0069, 0, 0.3291], ["Ta", "4i", 0.3252, 0, 0.1142], ["Ta", "4i", 0.3311, 0, 0.437], ["W", "4i", 0.3332, 0, 0.7782]], "relaxed_in": "r²SCAN", "starting_structure": "a calculated one from the Alexandria database"}, "ground_state": {"method": "r²SCAN", "program": "our DFT code", "energy_above_hull_meV_per_atom": 30, "magnetic_order": "none"}, "notes_on_the_results": {"notes": ["Within 1.5 eV of the Fermi level the density of states, per eV and atom and averaged over about 0.1 eV, is highest (1.52) at −0.45 eV. It stays above half of that from −2.03 to +0.47 eV, which reaches beyond those 1.5 eV. Within 1.5 eV of the Fermi level it is lowest (0.29) at +1.10 eV."]}, "run_times": {"this_property": ["Our DFT code, r²SCAN single point with density of states (9 atoms, 12×12×12 k-mesh, 22×22×22 k-mesh for the density of states): 3.5 min on 16 vCPUs (AMD EPYC)."]}}